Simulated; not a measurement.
{"formula": "BaSr2Te3", "space_group": "P-3m1", "property": "lattice thermal conductivity", "of": {"temperature_K": 600}, "method": {"name": "the phonons' Boltzmann equation with three-phonon, four-phonon and isotope scattering, and wave-like tunnelling between branches, on forces from r²SCAN+rVV10", "program": "The DFT code, phono3py 4.13 and FourPhonon 1.3, with our own scripts for the force constants", "known_error": "In our test of r²SCAN near 300 K on 44 crystals that are bonded in three dimensions, it lay typically 13% above single crystals' measured values and 50% above polycrystals', and one in ten was off by a factor of 2."}, "notes": ["Ba and Sr are ordered here on sites with like surroundings, over which a real sample may mix them at random. The conductivity is the ordered model's. Scattering by disorder is left out, so the disordered alloy's may be several times lower, above all where it mixes unlike masses.", "The conductivity is a mean over directions, for the perfect lattice as it is at 0 K, whether or not that survives to this temperature.", "The force constants were fitted to the forces in 124 randomly displaced supercells, with Born charges found by perturbation theory with r²SCAN.", "The strongest bonds set the cubic forces' share, which says little of a loosely held atom.", "The carriers' medians are weighted by the heat that each mode carries, and that of the free path needn't be the product of the other two. These medians follow whichever modes still carry the heat, so more scattering can raise them.", "Branches are counted from the lowest at each wavevector.", "The phonons' mesh has 2,023 wavevectors, and a listed mode's share of the heat is that of all its equivalent wavevectors together. The modes nearest Γ also stand for the longer waves that the mesh misses, so their shares, and those of the lowest frequencies, depend on the mesh. The four-phonon rates are sampled at random, so the lifetime and share of a mode that is scattered mostly that way can be far off.", "Tunnelling between branches is in the conductivity, and is left out of the shares of the heat and of the medians.", "An element's sites are numbered in the order in which the structure lists them.", "Wavevectors q are in the reciprocal axes of the conventional cell.", "The values leave out spin–orbit coupling.", "The remaining notes are on the crystal's structure and ground state.", "The gap in r²SCAN+rVV10 is typically 20 to 30% too narrow, by our tests.", "With spin–orbit coupling a gap in r²SCAN+rVV10 is usually too narrow, so it needn't be nearer the real one than the gap without."], "structure": {"cell": {"a": 4.794, "c": 11.76}, "sites": [["Ba", "1a", 0, 0, 0], ["Sr", "2d", "1/3", "2/3", 0.3389], ["Te", "1b", 0, 0, 0.5], ["Te", "2d", "1/3", "2/3", 0.8218]], "relaxed_in": "r²SCAN+rVV10", "starting_structure": "a calculated one from the Open Quantum Materials Database"}, "values": {"conductivity_W_per_m_K": 3.1, "conductivity_by_axis_W_per_m_K": {"a": 3.1, "b": 3.1, "c": 3.1}, "isotopically_pure_conductivity_W_per_m_K": 3.1, "conductivity_in_100_nm_grains_W_per_m_K": 2.5, "frequency_below_which_heat_is_carried_in_100_nm_grains_cm-1": {"50%": 58, "90%": 90}, "percent_of_heat_by_the_lowest_three_branches_in_100_nm_grains": 47, "lattice_thermal_diffusivity_mm2_per_s": 2.9, "isochoric_heat_capacity_MJ_per_m3_K": 1.06, "heat_carriers": {"median_free_path_nm": 13, "median_speed_km_per_s": 1.7, "median_lifetime_ps": 6.8, "percent_of_heat_capacity_that_carries_half_the_heat": 7.4}, "frequency_below_which_heat_is_carried_cm-1": {"50%": 53, "90%": 88}, "percent_of_heat_by_frequency_cm-1": {"0 to 20": 12, "20 to 30": 10, "30 to 40": 11, "40 to 50": 14, "50 to 60": 13, "60 to 70": 13, "70 to 80": 10, "80 to 90": 10, "90 to 100": 5, "over 100": 4}, "percent_of_heat_by_branch": {"1": 21, "2": 17, "3": 15, "4": 8, "5": 9, "6": 9, "7 to 18": 20}, "modes_that_carry_the_most_heat": [{"branch": 1, "at": "q = (1/17, 0, 1/7)", "equivalent_wavevectors": 6, "frequency_cm-1": 10, "speed_km_per_s": 1.7, "lifetime_ps": 190, "percent_of_heat": 1.6}, {"branch": 2, "at": "q = (1/17, 0, 1/7)", "equivalent_wavevectors": 6, "frequency_cm-1": 10, "speed_km_per_s": 1.6, "lifetime_ps": 190, "percent_of_heat": 1.4}, {"branch": 1, "at": "q = (1/17, 1/17, 0)", "equivalent_wavevectors": 6, "frequency_cm-1": 14, "speed_km_per_s": 1.7, "lifetime_ps": 180, "percent_of_heat": 1.2}, {"branch": 3, "at": "q = (0, 0, 1/7)", "equivalent_wavevectors": 2, "frequency_cm-1": 13, "speed_km_per_s": 3.3, "lifetime_ps": 100, "percent_of_heat": 1.2}, {"branch": 3, "at": "q = (1/17, 0, 0)", "equivalent_wavevectors": 6, "frequency_cm-1": 17, "speed_km_per_s": 3.8, "lifetime_ps": 17, "percent_of_heat": 0.9}, {"branch": 1, "at": "q = (2/17, 1/17, 1/7)", "equivalent_wavevectors": 12, "frequency_cm-1": 22, "speed_km_per_s": 1.6, "lifetime_ps": 75, "percent_of_heat": 0.8}, {"branch": 1, "at": "q = (1/17, 1/17, 2/7)", "equivalent_wavevectors": 12, "frequency_cm-1": 19, "speed_km_per_s": 1.7, "lifetime_ps": 52, "percent_of_heat": 0.7}, {"branch": 3, "at": "q = (0, 1/17, 1/7)", "equivalent_wavevectors": 6, "frequency_cm-1": 21, "speed_km_per_s": 3.4, "lifetime_ps": 20, "percent_of_heat": 0.7}], "heat_capacity_weighted_anharmonic_linewidth_percent_of_frequency": 2.3, "that_linewidth_without_four_phonon_scattering_percent": 1.2, "cubic_forces_at_classical_thermal_displacements_percent_of_harmonic": 30, "four_phonon_percent_of_heat_carrying_phonons_scattering": 23, "tunnelling_percent_of_conductivity": 6}, "ground_state": {"method": "r²SCAN+rVV10", "program": "dft", "energy_above_hull_meV_per_atom": 6, "magnetic_order": "none"}, "notes_on_the_results": {"notes": ["The conductivity would be 44% higher without four-phonon scattering, and 2% lower in the relaxation-time approximation.", "Our own correction for the longest sound waves, which phono3py's mesh samples poorly, gives 3% of the conductivity.", "The grains' walls are taken to scatter every phonon. The conductivity in grains includes 0.20 W/(m K) of tunnelling, which was calculated again with the walls' scattering added to the modes' widths.", "Tunnelling isn't calculated again for the mean values without four-phonon scattering and with one isotope of each element, but is held at 0.20 W/(m K).", "By the fitted force constants, the lowest optical mode at Γ is 61 cm⁻¹, moving the atoms mostly perpendicular to c, with 45% of its kinetic energy on Te (37% on Te1), 41% on Ba and 15% on Sr; and the lowest mode of the waves that double the cell, at A, is 33 cm⁻¹, moving the atoms mostly perpendicular to c, with 49% of its kinetic energy on Te (49% on Te2), 40% on Ba and 11% on Sr. Under 40 cm⁻¹ the fit can be off by tens of cm⁻¹, and can hide a weak instability. A mode can be low because its atoms are heavy, so these shares needn't show which atom is held most loosely.", "A separate calculation of its harmonic spectrum, by frozen waves, found no imaginary mode at its own wavevectors."]}, "run_times": {"this_property": ["Drawing of randomly displaced supercells: 1 s on 4 vCPUs (AMD EPYC).", "r²SCAN+rVV10 single point, 90 runs: from 8 s (18 atoms, 16 k-points) to 23 s (30 atoms, 20 k-points) on 16 vCPUs (AMD EPYC), summing to 16 min.", "r²SCAN+rVV10 single point, 38 runs: from 11 s (18 atoms, 2×2×2 k-mesh) to 27 s (24 atoms, 8 k-points) on 4 vCPUs (AMD EPYC), summing to 13 min.", "r²SCAN DFPT permittivity and Born charges with their ground state (6 atoms, 72 k-points, further k-points of its own for the field's response): 19 s on 4 vCPUs (AMD EPYC).", "phono3py and FourPhonon, phonon Boltzmann transport with three-phonon scattering and randomly sampled four-phonon processes, after a fit of force constants to given forces (6 atoms, 2,023 three-phonon q-points): 2.1 min on 16 vCPUs (Intel Xeon).", "Together these used 5.7 vCPU-hours."]}}